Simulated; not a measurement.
{"formula": "Ca3Ga2Ge4O14", "space_group": "C2", "property": "Seebeck coefficient against doping and temperature", "of": {"carriers": "electrons"}, "method": {"name": "Boltzmann equation at a constant relaxation time, on HSE06's bands with spin–orbit coupling, as our own script fitted them to its levels and r²SCAN's", "program": "The DFT code and BoltzTraP2 26.3.1", "known_error": "In our only tests with gaps over 1 eV in r²SCAN, on three oxides and TiCoSb, whose gaps reach 2.2 eV, it fell short of all 14 measured coefficients, typically by a third."}, "notes": ["BoltzTraP2 interpolated the bands from 159 k-points that symmetry leaves distinct, and misses further points near the edges by about 1 meV.", "Each mass is that of one parabolic band with as many electrons and the same conductivity or Seebeck coefficient.", "The values without an axis are for grains of all orientations side by side. In so low a symmetry the axes are the conductivity's principal ones, which are found anew at each doping and temperature.", "While one sign of carrier conducts, the coefficient depends on how the relaxation time changes with energy, and not on its length. The second set of values has scattering in proportion to the density of states, which in doped crystals missed measurements by more, nearly always falling short, and sometimes had the wrong sign.", "The highest power factor is sought among the dopings of 10¹⁷ to 10²¹ per cm³ that give the coefficient the carriers' own sign, and leave the Fermi level within 0.5 eV of the gap.", "Doping only moves the Fermi level in the static crystal's bands, which is crude at 10²¹ per cm³. Phonon drag and polarons are left out, and whether the crystal can be so doped or so heated isn't calculated.", "The remaining notes are on the crystal's structure and ground state.", "The gap in r²SCAN is typically 20 to 30% too narrow, by our tests."], "caution": "Some of these results are doubtful; see the notes after them.", "values": {"net_doping_per_cm3": [1e+18, 1e+19, 1e+20, 1e+21], "seebeck_coefficient_microvolt_per_K": {"300 K": [-371, -183, -54, null], "600 K": [-461, -267, -102, null], "900 K": [-514, -318, -140, null]}, "seebeck_coefficient_with_scattering_by_density_of_states_microvolt_per_K": {"300 K": [-322, -143, -34, null], "600 K": [-412, -220, -68, null], "900 K": [-464, -269, -99, null]}, "seebeck_coefficient_by_axis_microvolt_per_K": {"best conducting": {"300 K": [-371, -183, -54, null], "600 K": [-461, -266, -102, null], "900 K": [-514, -318, -140, null]}, "second": {"300 K": [-371, -183, -54, null], "600 K": [-461, -267, -102, null], "900 K": [-515, -319, -140, null]}, "third": {"300 K": [-371, -183, -54, null], "600 K": [-461, -267, -102, null], "900 K": [-515, -319, -140, null]}}, "conductivity_over_relaxation_time_1e18_per_ohm_m_s": {"300 K": [0.072, 0.71, 6.7, null], "600 K": [0.07, 0.69, 6.6, null], "900 K": [0.068, 0.67, 6.5, null]}, "conductivity_over_relaxation_time_by_axis_1e18_per_ohm_m_s": {"best conducting": {"300 K": [0.075, 0.74, 7.0, null], "600 K": [0.073, 0.72, 6.9, null], "900 K": [0.07, 0.7, 6.7, null]}, "second": {"300 K": [0.071, 0.7, 6.6, null], "600 K": [0.069, 0.68, 6.5, null], "900 K": [0.067, 0.66, 6.4, null]}, "third": {"300 K": [0.07, 0.7, 6.6, null], "600 K": [0.068, 0.68, 6.5, null], "900 K": [0.066, 0.66, 6.3, null]}}, "fermi_level_above_the_conduction_band_bottom_eV": {"300 K": [-0.04, 0.03, 0.19, null], "600 K": [-0.15, -0.02, 0.18, null], "900 K": [-0.27, -0.08, 0.16, null]}, "conductivity_mass_in_electron_masses": {"300 K": [0.39, 0.39, 0.42, null], "600 K": [0.4, 0.41, 0.42, null], "900 K": [0.42, 0.42, 0.43, null]}, "seebeck_mass_in_electron_masses": {"300 K": [0.38, 0.39, 0.4, null], "600 K": [0.39, 0.39, 0.4, null], "900 K": [0.39, 0.39, 0.4, null]}, "highest_power_factor_over_relaxation_time_1e10_W_per_m_K2_s": {"300 K": 2.6, "600 K": 7.1, "900 K": 13}, "doping_at_that_power_factor_per_cm3": {"300 K": 2e+19, "600 K": 6e+19, "900 K": 1e+20}, "seebeck_coefficient_at_that_power_factor_microvolt_per_K": {"300 K": -130, "600 K": -132, "900 K": -135}, "gap_of_these_bands_eV": 5.08}, "structure": {"cell": {"a": 13.868, "b": 8.166, "c": 4.97, "beta": 91.39}, "sites": [["Ca", "2a", 0, 0, 0], ["Ca", "4c", 0.2137, 0.3821, 0.9998], ["Ga", "4c", 0.1141, 0.7143, 0.4829], ["Ge", "2a", 0, 0.5912, 0], ["Ge", "2b", 0, 0.345, 0.5], ["Ge", "4c", 0.1688, 0.0919, 0.4663], ["O", "4c", 0.0351, 0.7608, 0.7634], ["O", "4c", 0.0681, 0.4384, 0.7556], ["O", "4c", 0.0713, 0.2045, 0.3127], ["O", "4c", 0.1095, 0.5579, 0.2168], ["O", "4c", 0.1539, 0.9033, 0.2997], ["O", "4c", 0.1651, 0.089, 0.8101], ["O", "4c", 0.2308, 0.6812, 0.6817]], "relaxed_in": "r²SCAN", "starting_structure": "a calculated one from the Materials Project"}, "ground_state": {"method": "r²SCAN", "program": "dft", "energy_above_hull_meV_per_atom": 31, "magnetic_order": "none"}, "notes_on_the_results": {"notes": ["The bands are r²SCAN's, corrected by a fit to HSE06's own levels at 36 k-points. Near the edges the fit misses a point that is left out of it by about 2 meV, on average.", "The bands have a gap of 5.08 eV, against a gap of 3.95 eV in r²SCAN with spin–orbit coupling.", "Within 0.3 eV of their bottom, the conduction bands have minima at Γ (one valley).", "A null Seebeck coefficient at one doping is where the Fermi level would lie over 0.5 eV beyond the gap, which wasn't calculated."]}, "run_times": {"this_property": ["r²SCAN+SOC single point with band energies, 6 runs (23 atoms, 36 k-points): from 32 s (bands at 6 k-points) to 89 s (bands at 46 k-points) on 16 vCPUs (Intel Xeon), summing to 6.0 min.", "Gaussian-process model of a hybrid's correction to the bands, 3 runs: 2 to 3 s each on 4 vCPUs (Intel Xeon), summing to 8 s.", "HSE06+SOC single point with band energies, 3 runs (23 atoms, 12 k-points, light settings): from 2.4 min (bands at 9 k-points) to 3.3 min (bands at 12 k-points) on 32 vCPUs (Intel Xeon), summing to 8.3 min.", "BoltzTraP2, band interpolation and Boltzmann transport (23 atoms, 30 bands, 159 irreducible k-points): 11 s on 4 vCPUs (Intel Xeon).", "BoltzTraP2, band interpolation and search for valleys (23 atoms, 30 bands, 159 irreducible k-points): 5 s on 4 vCPUs (Intel Xeon).", "Together these used 6.1 vCPU-hours."]}}